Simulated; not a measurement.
{"formula": "FeSe2", "space_group": "Pnnm", "property": "the elastic constants, and the bulk, shear and Young's moduli, in a hybrid", "method": {"name": "small strains in a hybrid, starting from the crystal as relaxed in r²SCAN0", "program": "dft", "run_in": "r²SCAN0", "as_run": ["The DFT code strained the relaxed crystal in r²SCAN0. Its stresses are corrected for a coarse k-mesh by runs of r²SCAN."], "in_general": "The crystal is strained slightly along each independent direction, in the hybrid that relaxed it and its own magnetic order. Each cell's atoms are relaxed on a coarse k-mesh, and r²SCAN's change of stress on a fine one corrects for that, except in a magnetic or correlated insulator, or where a strain nearly closes r²SCAN's gap. The moduli are Hill's means at 0 K. The DFT code relaxes the crystal and each strained cell's atoms, and gives the stresses. Our own scripts combine them and fit the constants."}, "notes": ["The DFT code strained the relaxed crystal in r²SCAN0. Its stresses are corrected for a coarse k-mesh by runs of r²SCAN."], "values": {"bulk_modulus_in_GPa": 100, "shear_modulus_in_GPa": 96, "Young's_modulus_in_GPa": 219}, "structure": {"cell": {"a": 4.781, "b": 5.82, "c": 3.628}, "sites": [["Fe", "2a", 0, 0, 0], ["Se", "4g", 0.2003, 0.3778, 0]], "relaxed_in": "r²SCAN0", "starting_structure": "a measured one from the Crystallography Open Database"}, "notes_on_the_results": {"notes": ["Elastic constants in GPa (atoms relaxed under strains of about 1%, x along a and y in the plane of a and b): C₁₁ = 246, C₁₂ = 25.2, C₁₃ = 50.6, C₂₂ = 261, C₂₃ = 19.8, C₃₃ = 203, C₄₄ = 75.7, C₅₅ = 94.0, C₆₆ = 115.", "A polycrystal, by Hill's mean: bulk modulus 99.7 GPa, shear modulus 96.4 GPa, Young's modulus 219 GPa, Poisson's ratio 0.13.", "Held at the hybrid's lattice and not its own, and with its atoms relaxed, r²SCAN gives a bulk modulus of 112 GPa and a shear modulus of 96.6 GPa."]}, "run_times": {"this_calculation": ["r²SCAN relaxation in a fixed cell for the elastic constants, 7 runs (6 atoms, 480 k-points): from 8 s (4 steps) to 37 s (5 steps) on 16 vCPUs, summing to 2.4 min.", "r²SCAN0 relaxation in a fixed cell for the elastic constants, 6 runs (6 atoms, 72 k-points): from 14 s (3 steps) to 34 s (4 steps) on 16 vCPUs, summing to 2.1 min.", "r²SCAN single point for the elastic constants, 12 runs (6 atoms): from 5 s (72 k-points) to 16 s (480 k-points) on 4 vCPUs, summing to 2.1 min.", "Together these used 80 vCPU-minutes."]}}